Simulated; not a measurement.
{"formula": "Eu2PdSi3", "space_group": "P6/mmm", "property": "shifts of the vibrations at Γ with pressure", "method": {"name": "harmonic modes at Γ, from force constants by displacements in r²SCAN, in cells with 2% less and more volume, with the shape and atoms relaxed, in the same magnetic order", "program": "The DFT code, with our own scripts for the modes and their slopes", "known_error": "In our only test on a metal, Sb, the slope was nearly twice the measured one, while in 14 insulators without moments, half of 62 measured slopes, all under 10 cm⁻¹ per GPa, were met within 0.4."}, "notes": ["A Grüneisen parameter is −d ln ν/d ln V, and a slope is that times the frequency over the bulk modulus, both at zero pressure and 0 K.", "In our tests, two codes' Grüneisen parameters differed by up to 0.15 for lines above 170 cm⁻¹, and mostly by up to 0.4 for those from 90 to 150, and none under 90 was compared. For a line near 90 cm⁻¹ that pressure softens fast, they were −5.9 and −4.4.", "In our tests on 20 non-magnetic metals in r²SCAN, 1.5 times the k-points along each axis changed the highest line's Grüneisen parameter by 3% or less in 18, and by 10 and 14% in the other two.", "The k-points can move a metal's low modes far: in our tests a denser mesh raised one by half in one metal, and made a large imaginary one real in another.", "The remaining notes are on the crystal's structure and ground state.", "r²SCAN puts Eu's filled 4f levels too high, which narrows the gap of a compound of divalent Eu or closes it, and its volume can be 5% too small.", "r²SCAN can choose the wrong magnetic order in a metal."], "caution": "Some of these results are doubtful; see the notes after them.", "values": {"highest_mode_slope_cm-1_per_GPa": 8.6, "highest_mode_gruneisen_parameter": 1.44, "least_gruneisen_parameter_of_modes_from_50_cm-1": 0.34, "modes": [{"frequency_cm-1": 81, "symmetry": "E1u", "allowed_in": "infrared", "gruneisen_parameter": 1.8, "slope_cm-1_per_GPa": 2.0, "kinetic_energy_and_motion": "Eu 98%"}, {"frequency_cm-1": 88, "symmetry": "B1u", "allowed_in": "neither Raman nor infrared", "gruneisen_parameter": 1.8, "slope_cm-1_per_GPa": 2.1, "kinetic_energy_and_motion": "Eu 100%"}, {"frequency_cm-1": 89, "symmetry": "E2u", "allowed_in": "neither Raman nor infrared", "gruneisen_parameter": 2.0, "slope_cm-1_per_GPa": 2.5, "kinetic_energy_and_motion": "Eu 98%"}, {"frequency_cm-1": 96, "symmetry": "B1g", "allowed_in": "neither Raman nor infrared", "gruneisen_parameter": 1.1, "slope_cm-1_per_GPa": 1.5, "kinetic_energy_and_motion": "Pd 100%"}, {"frequency_cm-1": 98, "symmetry": "B2u", "allowed_in": "neither Raman nor infrared", "gruneisen_parameter": 1.2, "slope_cm-1_per_GPa": 1.6, "kinetic_energy_and_motion": "Eu 99%"}, {"frequency_cm-1": 100, "symmetry": "E1u", "allowed_in": "infrared", "gruneisen_parameter": 1.7, "slope_cm-1_per_GPa": 2.3, "kinetic_energy_and_motion": "Eu 94%"}, {"frequency_cm-1": 100, "symmetry": "A2u", "allowed_in": "infrared", "gruneisen_parameter": 1.7, "slope_cm-1_per_GPa": 2.3, "kinetic_energy_and_motion": "Eu 77%, Pd 21%"}, {"frequency_cm-1": 116, "symmetry": "A2u", "allowed_in": "infrared", "gruneisen_parameter": 1.7, "slope_cm-1_per_GPa": 2.7, "kinetic_energy_and_motion": "Pd 57%, Eu 43%"}, {"frequency_cm-1": 116, "symmetry": "E2g", "allowed_in": "Raman", "gruneisen_parameter": 0.9, "slope_cm-1_per_GPa": 1.5, "kinetic_energy_and_motion": "Pd 85%"}, {"frequency_cm-1": 120, "symmetry": "E1u", "allowed_in": "infrared", "gruneisen_parameter": 1.9, "slope_cm-1_per_GPa": 3.2, "kinetic_energy_and_motion": "Pd 50%, Eu 42%"}, {"frequency_cm-1": 172, "symmetry": "E1g", "allowed_in": "Raman", "gruneisen_parameter": 1.21, "slope_cm-1_per_GPa": 2.9, "kinetic_energy_and_motion": "Si 100%"}, {"frequency_cm-1": 181, "symmetry": "B1g", "allowed_in": "neither Raman nor infrared", "gruneisen_parameter": 0.34, "slope_cm-1_per_GPa": 0.8, "kinetic_energy_and_motion": "Si 100%"}, {"frequency_cm-1": 184, "symmetry": "E2u", "allowed_in": "neither Raman nor infrared", "gruneisen_parameter": 0.71, "slope_cm-1_per_GPa": 1.8, "kinetic_energy_and_motion": "Si 98%"}, {"frequency_cm-1": 185, "symmetry": "A2g", "allowed_in": "neither Raman nor infrared", "gruneisen_parameter": 0.96, "slope_cm-1_per_GPa": 2.5, "kinetic_energy_and_motion": "Si 100%"}, {"frequency_cm-1": 193, "symmetry": "A2u", "allowed_in": "infrared", "gruneisen_parameter": 1.39, "slope_cm-1_per_GPa": 3.7, "kinetic_energy_and_motion": "Si 80%, Eu 19%"}, {"frequency_cm-1": 233, "symmetry": "E1u", "allowed_in": "infrared", "gruneisen_parameter": 1.34, "slope_cm-1_per_GPa": 4.3, "kinetic_energy_and_motion": "Si 74%, Pd 22%"}, {"frequency_cm-1": 276, "symmetry": "E2g", "allowed_in": "Raman", "gruneisen_parameter": 1.33, "slope_cm-1_per_GPa": 5.1, "kinetic_energy_and_motion": "Si 86%; stretches Pd–Si"}, {"frequency_cm-1": 340, "symmetry": "B2u", "allowed_in": "neither Raman nor infrared", "gruneisen_parameter": 0.77, "slope_cm-1_per_GPa": 3.6, "kinetic_energy_and_motion": "Si 99%; stretches Pd–Si"}, {"frequency_cm-1": 366, "symmetry": "A1g", "allowed_in": "Raman", "gruneisen_parameter": 1.29, "slope_cm-1_per_GPa": 6.6, "kinetic_energy_and_motion": "Si 100%; stretches Pd–Si and Si–Si"}, {"frequency_cm-1": 393, "symmetry": "E1u", "allowed_in": "infrared", "gruneisen_parameter": 1.27, "slope_cm-1_per_GPa": 6.9, "kinetic_energy_and_motion": "Si 98%; stretches Si–Si and Pd–Si"}, {"frequency_cm-1": 419, "symmetry": "E2g", "allowed_in": "Raman", "gruneisen_parameter": 1.34, "slope_cm-1_per_GPa": 7.8, "kinetic_energy_and_motion": "Si 100%; stretches Si–Si"}, {"frequency_cm-1": 429, "symmetry": "B1u", "allowed_in": "neither Raman nor infrared", "gruneisen_parameter": 1.44, "slope_cm-1_per_GPa": 8.6, "kinetic_energy_and_motion": "Si 100%; stretches Si–Si"}], "bulk_modulus_GPa": 72, "percent_change_of_axes_for_1_percent_of_volume": {"a": 0.21, "c": 0.58}}, "structure": {"cell": {"a": 8.283, "c": 4.321}, "sites": [["Eu", "1a", 0, 0, 0], ["Eu", "3f", 0.5, 0, 0], ["Pd", "2d", "1/3", "2/3", 0.5], ["Si", "6m", 0.1647, 0.3294, 0.5]], "relaxed_in": "r²SCAN", "starting_structure": "a measured one from the Crystallography Open Database"}, "ground_state": {"method": "r²SCAN", "program": "dft", "energy_above_hull_meV_per_atom": 0, "magnetic_order": "ferrimagnetic"}, "notes_on_the_results": {"notes": ["If it's really a metal, free electrons largely hide the infrared lines.", "A separate calculation of its harmonic spectrum, by frozen waves, found no imaginary mode at its own wavevectors.", "The remaining notes are on the crystal's structure and ground state.", "Learned potentials relaxed some other structures of this formula and put them higher, and DFT didn't calculate them, so one may still be lower."]}, "run_times": {"this_property": ["r²SCAN relaxation in a fixed cell, 5 runs (12 atoms, 432 k-points, spin-polarised): from 26 s (1 step) to 41 s (3 steps) on 16 vCPUs (AMD EPYC), summing to 2.8 min.", "r²SCAN finite-difference Γ-point phonons with their ground state, 3 runs (12 atoms, 432 k-points, spin-polarised): 14 to 17 min each on 16 vCPUs (Intel Xeon), summing to 44 min.", "Together these used 12 vCPU-hours."]}}